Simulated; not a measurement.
{"kind": "a ferroelectric domain wall", "material": "HfO₂", "phase": "the polar orthorhombic phase (Pca2₁), with its long axis a, its polar and spacer layers of oxygen stacked along b, and its polar axis c. Its non-polar parent is taken as the cubic fluorite", "condition": "on its own relaxed lattice", "wall": "180° wall on (110), with the tetragonal pattern reversed and the polar layers shifted by half a cell", "domains": "B is A under the operation (−a,−b,−c) about a cation's site of the cubic fluorite. The tetragonal pattern is the oxygen columns' alternating shift along a.", "route": "As the wall moves, each oxygen stays within its own tetrahedron of cations.", "method": "Plane-wave PAW DFT at 0 K, with no applied field and no zero-point energy, in the DFT code, whose builds are named with the runs below. The main method is r²SCAN+rVV10, on whose forces the structures were relaxed. The periodic cell has 180 sites and two walls, and is 54 Å long. Its first two vectors are the single domain's, and its third was free. The two domains were joined at a plane and relaxed, from 1 start. The learned potential PET-MAD then relaxed 15 shaken or shifted copies of one wall, and DFT tried 2 of the other forms that it found. Where the wall rested at its next place too, an elastic band joined the two, and any clearly lower form on it was relaxed in turn. All that was done again in r²SCAN and PBEsol, each from its own relaxed crystal.", "no_result": "So the form that was found here can't be taken for the lowest, and the wall is given no energy or barrier.", "run_times": ["r²SCAN+rVV10 relaxation of the unit cell, with starts or steps proposed by the learned potential PET-MAD, and its Berry phases (12 atoms): 73 s on 8 vCPUs (AMD EPYC).", "r²SCAN+rVV10 relaxations and elastic bands of a clean wall in the DFT code, with starts or steps proposed by the learned potential PET-MAD and a rough term for long-range fields (180 atoms): 16,363 s on 16 vCPUs (AMD EPYC).", "r²SCAN+rVV10 single points, with a search for lower electronic states (180 atoms): 2,288 s on 16 vCPUs (Intel Xeon).", "LDA relaxation of the unit cell, with starts or steps proposed by the learned potential PET-MAD, and its Berry phases (12 atoms): 55 s on 8 vCPUs (AMD EPYC).", "LDA single points, with a search for lower electronic states (180 atoms): 878 s on 16 vCPUs (Intel Xeon).", "HSE06 relaxation of the unit cell, with starts or steps proposed by the learned potential PET-MAD (12 atoms): 63 s on 8 vCPUs (AMD EPYC).", "HSE06 single points, with a search for lower electronic states (180 atoms): 315 s on one H100.", "r²SCAN relaxation of the unit cell, with starts or steps proposed by the learned potential PET-MAD, and its Berry phases (12 atoms): 61 s on 8 vCPUs (AMD EPYC).", "r²SCAN relaxations and elastic bands of a clean wall in the DFT code, with starts or steps proposed by the learned potential PET-MAD and a rough term for long-range fields (180 atoms): 17,218 s on 16 vCPUs (Intel Xeon).", "r²SCAN single points, with a search for lower electronic states (180 atoms): 5,922 s on 16 vCPUs (Intel Xeon).", "PBEsol relaxation of the unit cell, with starts or steps proposed by the learned potential PET-MAD, and its Berry phases (12 atoms): 63 s on 8 vCPUs (AMD EPYC).", "PBEsol relaxations and elastic bands of a clean wall in the DFT code, with starts or steps proposed by the learned potential PET-MAD and a rough term for long-range fields (180 atoms): 14,202 s on 16 vCPUs (Intel Xeon).", "PBEsol single points, with a search for lower electronic states (180 atoms): 606 s on 16 vCPUs (AMD EPYC)."]}